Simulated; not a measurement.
{"series": "IrO(MeCp)* → Ir(MeCp)* + O* (MeCp is methylcyclopentadienyl, C6H7), on the clean faces of conductors", "what_changes": "the face", "about": "These values are gathered from the members' own records, and the series may have further members that aren't given here. A pair of members is compared in the methods that have both. The methods disagree on it if two put it in opposite orders, each by more than any stated margin, and it's otherwise too close to tell if one is within that margin. Signs are counted likewise. A percentage is null where the mean size is within the margin. Agreement between methods doesn't show that they're right.", "quantities": [{"quantity": "the reaction's energy, in eV", "methods_and_checks": ["Plane-wave PAW DFT. rev-vdW-DF2 made the structures and vibrations, from starts that learned potentials proposed, and r²SCAN+rVV10, optB88-vdW and RPBE are single points on those structures. optB88-vdW is close kin to rev-vdW-DF2, so their agreement shows little, and RPBE has no dispersion, so it binds large fragments too weakly. A star marks what is adsorbed. Each fragment is alone in its cell on a clean face, where a film that grows is crowded and rough. Energies are electronic, with no zero-point energy unless they say so. Against 9 binding energies of H, O and small molecules on Ru, Rh and Ir, derived from measurements, the mean absolute error was 0.33 eV (29% of the mean size) in rev-vdW-DF2, 0.49 (43%) in r²SCAN+rVV10, 0.33 (29%) in optB88-vdW and 0.29 (25%) in RPBE. In rev-vdW-DF2, all of them were too strong. RPBE's error is mostly that of NH₃ and two alkanes, which it binds too weakly or not at all. In rev-vdW-DF2, 7 differences between them of over 0.2 eV (0.61 on average) were 25% off, and 100% had the right sign. So rev-vdW-DF2 missed our pass mark (0.2 eV and 25%, with differences under 50% off and 85% right in sign). Trends between faces are barely tested. No measured case had a halogen, a precursor or a large ligand, or was on Mo or a compound. In all 26 whole reactions that were checked against tabulated enthalpies (of metal halides, carbonyls and RuO₄), all four methods put the way from the gaseous precursor to the film too far uphill, by a mean 1.6 to 1.9 eV a molecule (47% to 57% of the mean size). Their spread doesn't show this error, and how it's shared among the steps is unknown."], "members": [{"member": "Ir(100)", "note": "IrO(MeCp)* has a ring that lies on the slab, and holds its Ir by only one carbon, so it's well on the way to splitting.", "rev-vdW-DF2": -0.34, "r²SCAN+rVV10": -0.46, "optB88-vdW": -0.44, "RPBE": -0.85}, {"member": "Ir(111)", "note": "IrO(MeCp)* has a ring that lies on the slab, and holds its Ir by only one carbon, so it's well on the way to splitting.", "rev-vdW-DF2": -0.25, "r²SCAN+rVV10": -0.32, "optB88-vdW": -0.33, "RPBE": -0.77}, {"member": "Ir(211)", "note": "IrO(MeCp)* has a ring that lies on the slab, and holds its Ir by only one carbon, so it's well on the way to splitting.", "rev-vdW-DF2": -0.89, "r²SCAN+rVV10": -0.94, "optB88-vdW": -0.96, "RPBE": -1.17}], "agreement": {"margin": 0.05, "all methods but RPBE": {"on_each_member's_sign": {"agree": 3, "disagree": 0}, "on_each_pair's_order": {"agree": 3, "disagree": 0}}, "all methods": {"on_each_member's_sign": {"agree": 3, "disagree": 0}, "on_each_pair's_order": {"agree": 3, "disagree": 0}}, "r²SCAN+rVV10 against rev-vdW-DF2": {"on_each_member's_sign": {"agree": 3, "disagree": 0}, "on_each_pair's_order": {"agree": 3, "disagree": 0}, "mean_difference": -0.08, "mean_absolute_difference_as_percent_of_the_mean_size": 16.2, "mean_absolute_difference_in_changes_between_members_as_percent_of_their_mean_size": 10.9}, "optB88-vdW against rev-vdW-DF2": {"on_each_member's_sign": {"agree": 3, "disagree": 0}, "on_each_pair's_order": {"agree": 3, "disagree": 0}, "mean_difference": -0.0833, "mean_absolute_difference_as_percent_of_the_mean_size": 16.9, "mean_absolute_difference_in_changes_between_members_as_percent_of_their_mean_size": 4.7}, "RPBE against rev-vdW-DF2": {"on_each_member's_sign": {"agree": 3, "disagree": 0}, "on_each_pair's_order": {"agree": 3, "disagree": 0}, "mean_difference": -0.437, "mean_absolute_difference_as_percent_of_the_mean_size": 88.5, "mean_absolute_difference_in_changes_between_members_as_percent_of_their_mean_size": 37.5}}}, {"quantity": "the barrier, as the rise from the reactants to the highest of them, the top and the products, in eV", "methods_and_checks": ["Plane-wave PAW DFT. rev-vdW-DF2 made the structures and vibrations, from starts that learned potentials proposed, and r²SCAN+rVV10, optB88-vdW and RPBE are single points on those structures. optB88-vdW is close kin to rev-vdW-DF2, so their agreement shows little, and RPBE has no dispersion, so it binds large fragments too weakly. A star marks what is adsorbed. Each fragment is alone in its cell on a clean face, where a film that grows is crowded and rough. Energies are electronic, with no zero-point energy unless they say so. Against 15 barriers of small molecules on Ru, Rh, Ir and NiAl, derived from measurements (three are those of functionals that match molecular beams, one of them RPBE), the mean absolute error was 0.41 eV (46% of the mean size) in rev-vdW-DF2, 0.50 (55%) in r²SCAN+rVV10, 0.35 (39%) in optB88-vdW and 0.16 (18%) in RPBE. On average rev-vdW-DF2 put the 7 from the gas 0.56 eV (77%) too low, the 5 splittings on the surface 0.29 eV (31%) too low and the 3 recombinations 0.28 eV (22%) too high. In rev-vdW-DF2, 29 differences between them of over 0.2 eV (0.87 on average) were 58% off, and 86% had the right sign. So rev-vdW-DF2 missed our pass mark (0.2 eV and 25%, with differences under 50% off and 85% right in sign). RPBE met it. Trends between faces are barely tested. No measured case had a halogen, a precursor or a large ligand, or was on Mo or a silicide. In all 26 whole reactions that were checked against tabulated enthalpies (of metal halides, carbonyls and RuO₄), all four methods put the way from the gaseous precursor to the film too far uphill, by a mean 1.6 to 1.9 eV a molecule (47% to 57% of the mean size). Their spread doesn't show this error, and how it's shared among the steps is unknown."], "members": [{"member": "Ir(100)", "note": "IrO(MeCp)* has a ring that lies on the slab, and holds its Ir by only one carbon, so it's well on the way to splitting.", "rev-vdW-DF2": 0.62, "r²SCAN+rVV10": 0.56, "optB88-vdW": 0.6, "RPBE": 0.86}, {"member": "Ir(111)", "note": "IrO(MeCp)* has a ring that lies on the slab, and holds its Ir by only one carbon, so it's well on the way to splitting.", "rev-vdW-DF2": 0.53, "r²SCAN+rVV10": 0.54, "optB88-vdW": 0.43, "RPBE": 0.05}, {"member": "Ir(211)", "note": "IrO(MeCp)* has a ring that lies on the slab, and holds its Ir by only one carbon, so it's well on the way to splitting.", "rev-vdW-DF2": 0.36, "r²SCAN+rVV10": 0.4, "optB88-vdW": 0.34, "RPBE": 0.41}], "agreement": {"margin": 0.05, "all methods but RPBE": {"on_each_member's_sign": {"agree": 3, "disagree": 0}, "on_each_pair's_order": {"agree": 2, "disagree": 0, "too_close_to_tell": 1}}, "all methods": {"on_each_member's_sign": {"agree": 2, "disagree": 0, "too_close_to_tell": 1}, "on_each_pair's_order": {"agree": 1, "disagree": 1, "too_close_to_tell": 1}}, "r²SCAN+rVV10 against rev-vdW-DF2": {"on_each_member's_sign": {"agree": 3, "disagree": 0}, "on_each_pair's_order": {"agree": 2, "disagree": 0, "too_close_to_tell": 1}, "mean_difference": -0.00333, "mean_absolute_difference_as_percent_of_the_mean_size": 7.3, "mean_absolute_difference_in_changes_between_members_as_percent_of_their_mean_size": 38.5}, "optB88-vdW against rev-vdW-DF2": {"on_each_member's_sign": {"agree": 3, "disagree": 0}, "on_each_pair's_order": {"agree": 3, "disagree": 0}, "mean_difference": -0.0467, "mean_absolute_difference_as_percent_of_the_mean_size": 9.3, "mean_absolute_difference_in_changes_between_members_as_percent_of_their_mean_size": 30.8}, "RPBE against rev-vdW-DF2": {"on_each_member's_sign": {"agree": 2, "disagree": 0, "too_close_to_tell": 1}, "on_each_pair's_order": {"agree": 2, "disagree": 1}, "mean_difference": -0.0633, "mean_absolute_difference_as_percent_of_the_mean_size": 51.0, "mean_absolute_difference_in_changes_between_members_as_percent_of_their_mean_size": 276.9}}}]}